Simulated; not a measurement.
{"formula": "Sr2Ca5Sn3N2", "space_group": "Cmmm", "property": "band gap", "method": {"name": "HSE06, without phonons or spin–orbit coupling, but for the values that name the coupling", "program": "dft", "known_error": "In our tests HSE06 closed several narrow gaps, of up to 0.3 eV, and an optical one of 0.75 eV. A zero can also be false where the real crystal has a lower symmetry."}, "notes": ["The calculation keeps the crystal's symmetry, so it could miss a gap that needs orbitals or charges to order, or atoms to pair."], "caution": "The crystal's structure or ground state is in some doubt; see the notes after the results.", "values": {"band_gap_eV": 0.0, "band_gap_with_spin_orbit_eV": 0.0}, "structure": {"cell": {"a": 4.877, "b": 24.128, "c": 5.194}, "sites": [["Sr", "4i", 0, 0.4017, 0], ["Ca", "2c", 0.5, 0, 0.5], ["Ca", "4j", 0, 0.0972, 0.5], ["Ca", "4j", 0, 0.302, 0.5], ["Sn", "2a", 0, 0, 0], ["Sn", "4i", 0, 0.21, 0], ["N", "4j", 0, 0.3954, 0.5]], "relaxed_in": "r²SCAN", "starting_structure": "a calculated one from the Open Quantum Materials Database"}, "ground_state": {"method": "r²SCAN", "program": "dft", "energy_above_hull_meV_per_atom": 10, "band_gap_eV": 0.0, "band_gap_with_spin_orbit_eV": 0.0, "magnetic_order": "none"}, "notes_on_the_results": {"notes": ["The valence and conduction bands overlap, by at least 0.50 eV.", "When HSE06 is made self-consistent with spin–orbit coupling, any gap is still under 0.05 eV.", "The remaining notes are on the crystal's structure and ground state.", "The ground state's bands, in r²SCAN, touch or overlap only slightly, and that functional can close a real gap."]}, "run_times": {"this_property": ["HSE06 single point with band energies (12 atoms, 72 k-points, bands at 8 k-points): 38 s on 16 vCPUs (AMD EPYC).", "HSE06+SOC single point with band energies (12 atoms, 72 k-points, bands at 3 k-points): 3.3 min on 32 vCPUs (AMD EPYC).", "Together these used 1.9 vCPU-hours."]}}